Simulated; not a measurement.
{"film": "amorphous In–Ga–Zn oxide (In:Ga:Zn = 2:3:1)", "defect": "one added O", "series": "Added O atoms in amorphous In–Ga–Zn oxide (In:Ga:Zn = 2:3:1), from site to site", "method": "Plane-wave PAW DFT in our DFT code, at the one k-point (¼, ¼, ¼) and at the film's own fixed lattice. r²SCAN found the structures, with the middle of a smooth cutoff at 330 eV in the searches and then at 540 eV. HSE06, DD-PBE0 and HISS are single points at those structures, at 510 eV. DD-PBE0 has 1/ε∞ = 0.282 of exact exchange, by the film's calculated ε∞, and HISS is a double range-separated hybrid. An even number of electrons was relaxed without spin, and then tested for a lower magnetic state in r²SCAN, but in the hybrids only at a peroxide's saddles with a narrow gap. \"HSE06, relaxed\" is no single point, but has each structure converged again in HSE06. At each charge DFT relaxed starting structures about the site. Where a first round of those gave a form of the wanted sort, with an even number of electrons, a learned potential proposed more. The lowest form of that sort was taken, which needn't be the lowest in the cell. Where hops were searched, it then settled, step by step, into any lower minimum that it reaches with its charge kept, either over less than 0.2 eV or, if that minimum is no hop away, by a way no higher than its lowest hop. The film wasn't annealed about it. At −2 the added O is an oxide ion like the rest, and is taken to be the one that is left over when all O are matched to the perfect film's sites by the least movement. At 0 two O are bonded, as a peroxide. The first starts lay within about 3.5 Å of the chosen O, and were followed wherever they relaxed to. The charge −1, which has one hole within 4.2 Å of the added O, was searched from their forms. A single hole counts as trapped if two atoms have at least 0.45 of its spin in r²SCAN, by Hirshfeld's moments. r²SCAN tends to spread a hole, and to distort the film too little about it. It may find none where a hybrid would, and the hybrids' single points may bind one too weakly. That, or a missed form, would make the correlation energy U too low. So a hole was also relaxed in HSE06 directly, with the metals pushed back from one O near the defect, and the spin set there. It began from r²SCAN's lowest minimum, or from the form with no hole, and r²SCAN's starts may include its result. In \"HSE06, relaxed\", levels and comparisons between sites take the lower of the two forms, unless that hole went over 4.2 Å away. Where it's over 0.1 eV the lower, those comparisons leave out the other methods' values that involve this charge, as a film's means always do. They leave out those values in every method where HSE06's hole didn't stay at the defect, and r²SCAN's lies over 0.2 eV above one that spread or went elsewhere. A formation energy has the Fermi level at the same method's conduction edge, counts O from ½O₂ at rest, and has Kumagai and Oba's correction for a charge's images. A level (q/q′) is the Fermi level at which those charges' lowest forms tie. Unless they say otherwise, levels are counted from the same method's conduction edge in the perfect cell, with its atoms at rest, so a positive one is in the band. The valence edge is that cell's highest filled level, and a level under it means that the holes would rather be in the band. Two charges' forms may lie at different places, and what is calculated from both then includes the energy of that move. The edges are from a 2×2×2 mesh through Γ. Electrons that spread over more than a quarter of the atoms are the band's, and give no value. Atoms' charges and spins, lengths and harmonic wavenumbers are r²SCAN's, the last with all but the defect's own atoms held. A free energy adds the ideal gases, those atoms' modes and an O₂'s spin states, less the chosen O's three modes for each O of the film that those atoms include or replace, and no other change in the film's vibrations or edges. To see whether the glass itself had relaxed, each of r²SCAN's forms was undone and relaxed, which can miss a gain. A form one hop away wasn't, and may include one. It's the end of a hop that was recorded, and others may end lower. In, Ga and Zn count as bonded to O, F or N within 2.65, 2.35 and 2.5 Å, and to Cl within 0.35 more. Two anions are bonded within 2.1 Å, or 2.3 with Cl. A metal's count of O leaves out an added O₂. Its bond to O is broken or made if it passes that length by 0.15 Å on both sides. Coordinates are in Å from the middle of the defect's anions, or from the O that has most of a lone hole, as are a form's distances to the chosen site and to other forms. The film's change leaves out any atom that is added or taken out, with its bonds.", "film's_making": "The film is modelled by 8 cubic, periodic and stoichiometric cells of 174 atoms, with no surface and no hydrogen of their own. A learned potential cooled each from a melt, at 10 K/ps from 1,900 to 700 K, at no pressure. r²SCAN relaxed the cells to zero pressure, though a cube keeps a shear stress of about 1 GPa, and aged them: it put a vacancy (neutral, and +2) or a proton at each O, or a hydride beside each metal atom, relaxed, undid that and relaxed again, and kept any form that was over 0.04 eV lower with no O–O or metal–metal bond. A wider search can still find lower ones. A sputtered or ALD film isn't made so, and its structure may differ.", "known_errors": "At 30 sites of ten such defects in three compositions, r²SCAN's search was repeated with up to twice the starts and other random shakes. Of their 55 forms, 51 kept their energy within 0.05 eV. The other four differed by 0.3 to 0.5 eV (20 to 35% of r²SCAN's mean gap), two each way, so a search can miss a lower form. In cells four times as large, relaxed again in r²SCAN at the lower cutoff and with no new search, 55 formation energies moved by 0.13 eV, and 39 levels by 0.12 (root mean squares; both about 9% of that gap). Those of charged added O, of two holes and of two trapped electrons moved by up to 0.5. At the same structures, 16 r²SCAN levels differed in VASP by 0.04 eV, and 47 formation energies by 0.08 (root mean squares; 3 and 6% of that gap). From each method's conduction edge, 27 two-electron levels of added O, and of N, F or Cl in an O's place, lay on average 0.60 eV higher in r²SCAN than in the RPA with G₀W₀'s edge, and 0.42 higher in HSE06 (20 and 14% of G₀W₀'s gap). DD-PBE0's and HISS's differed from the RPA's by 2 and 4% of it (root mean squares).", "lab_check": "No energy or level of this defect in an amorphous film was compared with a measurement, so those and their trends with composition are unchecked. We found no sound measured energy of a peroxide of In, Ga or Zn. In crystals, the enthalpies of making Li₂O₂, SrO₂ and BaO₂ from their metals' oxides and O₂ were compared with measured ones, at 298 K and with r²SCAN's harmonic modes. HSE06's were too high by 0.29 eV for each added O (a root mean square; 49% of their size), which misses our bar of 0.2 eV, DD-PBE0's by 49%, HISS's by 41% and r²SCAN's by 27%. HSE06's changes between metals were off by 17% of the measured changes, within our bar of 50%. HSE06's gap of amorphous InGaZnO₄ is 21% under measured ones, and DD-PBE0's and HISS's are 8 to 9% over.", "cell": {"atoms": "In24 Ga36 Zn12 O102", "side_Å": 12.95, "film's_density_g/cm³": 5.81}, "site": "cell 5, site 104, an O that was chosen at random, apart from its cell's others", "cell's_gap_eV": {"r²SCAN": 1.56, "HSE06": 2.67, "DD-PBE0": 3.69, "HISS": 3.62, "HSE06, relaxed": 2.74}, "calculated_static_permittivity_in_the_correction": 12.9, "charges": [{"charge": "0", "starting_structures": "54", "it_is": "a peroxide ion", "bonds": ["O–O at 1.468 Å"], "its_anions": [{"atom": "O", "its_metals_(and_how_many_O_each_has)": "In at 2.13 Å (6 O), In at 2.19 Å (6 O)", "Bader_charge_e": -0.7}, {"atom": "O", "its_metals_(and_how_many_O_each_has)": "Ga at 2.00 Å (5 O), Zn at 2.01 Å (5 O)", "Bader_charge_e": -0.7}], "from_the_chosen_site_Å": 3.08, "film's_change": {"furthest_move": "O by 0.80 Å", "move_over_0.5_Å": "1 O", "bonds_broken": "2 In–O and 1 Zn–O"}, "its_own_atoms'_wavenumbers_cm⁻¹": [919, 471, 427, 410, 369, 272], "highest_filled_Kohn–Sham_level,_where_it's_over_the_valence_edge_and_lies_at_the_defect,_from_the_conduction_edge_eV": {"r²SCAN": -1.28, "DD-PBE0": -3.46, "HISS": -3.42}, "to_add_for_a_free_energy_eV": {"against": "0.2 bar of O₂"}}, {"charge": "−1", "starting_structures": "17, of which 15 trapped their charge on other atoms", "its_anions": [{"atom": "O", "its_metals_(and_how_many_O_each_has)": "Ga at 1.93 Å (4 O), Ga at 2.06 Å (5 O), Ga at 2.13 Å (5 O), In at 2.62 Å (7 O)", "Bader_charge_e": -1.05, "spin": 0.44}], "atoms_with_at_least_0.1_of_the_hole's_spin": [{"atom": "O", "its_metals_(and_how_many_O_each_has)": "Ga at 1.93 Å (4 O), Ga at 2.06 Å (5 O), Ga at 2.13 Å (5 O), In at 2.62 Å (7 O)", "Bader_charge_e": -1.05, "spin": 0.44, "is_the_defect's_own_atom": true}, {"atom": "O", "its_metals_(and_how_many_O_each_has)": "Ga at 1.88 Å (4 O), Ga at 1.92 Å (4 O), In at 2.50 Å (7 O)", "Bader_charge_e": -1.11, "spin": 0.35, "from_the_first_Å": 2.25, "is_the_defect's_own_atom": false}, {"atom": "O", "its_metals_(and_how_many_O_each_has)": "Ga at 1.87 Å (5 O), Ga at 1.91 Å (5 O), Zn at 2.05 Å (5 O)", "Bader_charge_e": -1.25, "spin": 0.11, "from_the_first_Å": 2.52, "is_the_defect's_own_atom": false}], "from_the_chosen_site_Å": 7.24, "film's_change": {"furthest_move": "Ga by 0.87 Å", "move_over_0.5_Å": "1 Ga", "bonds_broken": "1 Ga–O", "bonds_made": "1 In–O"}, "atoms_within_3.5_Å_xyz": "O 0.00 0.00 0.00; Ga 0.79 -0.74 1.60; Ga 0.40 -0.77 -1.87; Ga -1.67 -1.29 0.34; O 0.79 2.08 0.35; O 2.11 -0.31 -1.24; O -1.26 -1.63 -1.46; O -2.21 0.22 1.33; O -0.45 -2.06 1.53; In -1.70 1.99 0.18; Ga 2.22 1.53 -0.74; O 0.46 0.61 2.84; O -2.32 0.98 -1.56; O 0.07 0.49 -3.24; Ga 1.38 2.05 2.17; O 2.41 -1.48 1.86", "of_which_the_images'_correction_in_r²SCAN_eV": 0.1, "the_hole_as_it_relaxed_in_HSE06_directly,_with_that_method's_lengths_and_spins": {"its_anions": [{"atom": "O", "its_metals_(and_how_many_O_each_has)": "Ga at 1.90 Å (4 O), Zn at 2.11 Å (5 O), In at 2.22 Å (6 O), In at 2.35 Å (6 O)", "spin": 0.39}], "atoms_with_at_least_0.1_of_the_hole's_spin": [{"atom": "O", "its_metals_(and_how_many_O_each_has)": "Ga at 1.85 Å (4 O), In at 2.11 Å (6 O), In at 2.40 Å (6 O)", "spin": 0.51, "is_the_defect's_own_atom": false}, {"atom": "O", "its_metals_(and_how_many_O_each_has)": "Ga at 1.90 Å (4 O), Zn at 2.11 Å (5 O), In at 2.22 Å (6 O), In at 2.35 Å (6 O)", "spin": 0.39, "from_the_first_Å": 2.27, "is_the_defect's_own_atom": true}], "from_the_chosen_site_Å": 7.37, "from_the_other_charges'_forms_Å": {"0": 5.8, "−2": 0.1}, "film's_change": {"furthest_move": "O by 1.29 Å", "move_over_0.5_Å": "5 O, 3 Ga and 1 In", "bonds_broken": "2 In–O, 4 Ga–O and 2 Zn–O", "bonds_made": "2 In–O and 1 Ga–O"}}}, {"charge": "−2", "starting_structures": "39", "it_is": "an oxide ion", "its_anions": [{"atom": "O", "its_metals_(and_how_many_O_each_has)": "Ga at 1.88 Å (4 O), Zn at 1.98 Å (4 O), In at 2.16 Å (6 O), In at 2.26 Å (6 O)", "Bader_charge_e": -1.32}], "from_the_chosen_site_Å": 7.47, "film's_change": {"furthest_move": "O by 1.28 Å", "move_over_0.5_Å": "8 O, 3 Ga and 1 In", "bonds_broken": "4 In–O, 4 Ga–O and 2 Zn–O", "bonds_made": "2 In–O, 1 Ga–O and 1 Zn–O"}, "atoms_within_3.5_Å_xyz": "O 0.00 0.00 0.00; Ga -1.01 -1.14 1.11; Zn 1.04 1.68 0.16; In 1.74 -1.27 -0.14; In -1.76 0.34 -1.38; O -2.15 -1.47 -0.29; O 2.55 0.51 0.78; O -1.12 2.37 -1.11; O 1.85 -0.54 -2.10; O -1.66 0.01 2.34; O 0.33 -2.26 1.85; O 0.34 2.66 1.71; O 0.79 -2.87 -1.23; O -1.05 -0.22 -3.29", "its_own_atoms'_wavenumbers_cm⁻¹": [618, 442, 369], "of_which_the_images'_correction_in_r²SCAN_eV": 0.13, "to_add_for_a_free_energy_eV": {"against": "0.2 bar of O₂"}}], "between_the_charges'_forms_in_r²SCAN_Å": {"0 and −1": 6.1, "0 and −2": 5.9, "−1 and −2": 6.0}, "levels_from_the_conduction_edge_eV": {"(0/−2)": {"HSE06, relaxed": -1.3}, "(0/−1)": {"HSE06, relaxed": -0.32}, "(−1/−2)": {"HSE06, relaxed": -2.28}}, "those_levels_over_the_valence_edge_eV": {"(0/−2)": {"HSE06, relaxed": 1.44}, "(0/−1)": {"HSE06, relaxed": 2.42}, "(−1/−2)": {"HSE06, relaxed": 0.46}}, "correlation_energy_U,_the_second_electron's_level_less_the_first's_eV": {"HSE06, relaxed": -1.96}, "stablest_of_these_charges_at_the_conduction_edge,_before_any_hop": {"r²SCAN": "−2", "HSE06": "−2", "DD-PBE0": "−2", "HISS": "−2", "HSE06, relaxed": "−2"}, "those_methods_agree_on_it": true, "notes": ["At charge −2, this is the form into which it settled while its hops were searched, 0.46 eV under the first search's lowest in r²SCAN.", "At charge −2, the film doesn't go back once the defect is undone, but in r²SCAN stays 0.18 eV over where it began.", "At charge −1, r²SCAN's search also reached a form that is 0.49 eV lower, but isn't counted, as it traps its charge on other atoms."], "note_on_the_runs": "A run of rough relaxations has up to four, with the time of all and the steps of the longest.", "run_times": ["rough r²SCAN relaxations of a search, in our DFT code, 49 runs (174 to 175 atoms): 76 to 1,424 s each on 4 vCPUs (AMD EPYC, AMD EPYC 9755, Intel Xeon).", "relaxations with a learned potential, and not DFT, 2 runs (175 atoms): 7 to 8 s each on one shared H100.", "r²SCAN relaxation and single point, in our DFT code, 7 runs (174 to 175 atoms): 232 to 610 s each on 8 vCPUs (AMD EPYC, AMD EPYC 9755, Intel Xeon, Intel Xeon 6975P-C).", "single points in HSE06, DD-PBE0, HISS, with the search for lower states, in our DFT code, 5 runs (175 atoms): 40 to 131 s each on one H100.", "HSE06 relaxation and single point, in our DFT code, 6 runs (175 atoms): 27 to 65 s each on one H100.", "r²SCAN force constants by finite differences, in our DFT code, 4 runs (174 to 175 atoms): 210 to 704 s each on 8 vCPUs (AMD EPYC, AMD EPYC 9755, Intel Xeon).", "HSE06 relaxation and single point, in our DFT code, 2 runs (174 to 175 atoms): 868 to 2,019 s each on 16 vCPUs (AMD EPYC, Intel Xeon).", "the molecule O₂ in each method, in our DFT code (2 atoms): 42 s on one H200.", "single points in HSE06, DD-PBE0, HISS, with the search for lower states, in our DFT code (174 atoms): 2,368 s on 16 vCPUs (Intel Xeon).", "single points in r²SCAN, HSE06, DD-PBE0, HISS, with the search for lower states, in our DFT code (174 atoms): 2,927 s on 32 vCPUs (AMD EPYC).", "single points in HSE06, with the search for lower states, in our DFT code (174 atoms): 46 s on one H100."]}